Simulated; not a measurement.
{"formula": "Cs3DyF6", "space_group": "C2/m", "property": "band gap", "method": {"name": "HSE06, without phonons or spin–orbit coupling", "program": "our DFT code"}, "notes": ["Real 4f levels can lie within the gap, and absorb light below it.", "Coordinates of k are in the reciprocal axes of the conventional cell.", "The remaining notes are on the crystal's structure and ground state.", "Dy is calculated as trivalent, with its 4f electrons held in the core, so their moment and levels are left out. Its PAW file is pslibrary's, regenerated with an added f projector that was set by agreement with VASP."], "structure": {"cell": {"a": 11.792, "b": 6.837, "c": 7.087, "beta": 123.67}, "sites": [["Cs", "2a", 0, 0, 0], ["Cs", "4i", 0.2442, 0, 0.7321], ["Dy", "2d", 0, 0.5, 0.5], ["F", "4i", 0.2948, 0, 0.1935], ["F", "8j", 0.0614, 0.2766, 0.3551]], "relaxed_in": "r²SCAN", "starting_structure": "a calculated one from the Alexandria database"}, "values": {"band_gap_eV": 8.12, "gap_type": "indirect", "valence_top_at": "zone-boundary point k = (0, 0, 0.5)", "conduction_bottom_at": "Γ", "least_direct_gap_eV": 8.2, "least_direct_gap_at": "Γ"}, "ground_state": {"method": "r²SCAN", "program": "our DFT code", "energy_above_hull_meV_per_atom": 0, "band_gap_eV": 6.92, "magnetic_order_without_4f_moments": "none"}, "notes_on_the_results": {"on_the_method": {"known_error": "In our tests on 19 halides to which it gave over 6 eV, HSE06 was 2 eV narrower than the measured gap on average."}}, "run_times": {"this_property": ["Our DFT code, HSE06 single point with band energies (10 atoms, 3×3×3 k-mesh, bands at 6 k-points): 61 s on 16 vCPUs (Intel Xeon)."]}}